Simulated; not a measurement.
{"subject": "A step of wet etching: the Ge–Cl bond of Ge(OH)₃–Cl, attacked in water by H₃PO₄, with 3 further water molecules", "context": "The molecule can be a dissolved product of etching. The etchant is met in hot phosphoric acid. Clusters and etchants are crossed systematically, so this needn't be a workable etch, and one step's rate isn't a film's etch rate.", "cluster_smiles": "[OH][Ge:1]([OH])([OH])[Cl:2]", "etchant_smiles": "[OH:3]P(O)(O)=O", "numbered_atoms": "1 is the centre, 2 leaves it, and 3 or an atom like it attacks. Protons on N, O, S and halogens are free to move, so the names are of the starting forms.", "total_charge": 0, "method": {"search": "A learned potential (OrbMol-v2), with a correction for the solvent that we fitted to DFT, searched at random for the complexes, intermediates and saddles, with protons passing directly or by way of the other molecules. It kept only paths on which the named etchant breaks the named bond, though a water may bind the centre too, and which leave the cluster's other bonds whole. So an attack by another of the molecules, on another bond or on a capping group may be faster. Most of that search ran on a quicker network that we taught to copy the potential, which then refined the lowest. All structures are closed shells, so no path by way of radicals, or of the solid's own electrons and holes, was searched.", "structures_and_vibrations": "B3LYP-D4 in PySCF, in a C-PCM continuum of water with SMD's radii (but at least 2 Å for metals), then converged the lowest candidates, followed each saddle downhill to both its ends by relaxations in short steps, and gave the vibrations, by differences of its forces. Its basis is def2-SVP on H to F, and def2-TZVP on heavier atoms without the main groups' f functions, with diffuse functions on N, chalcogens and halogens. Every structure, vibration and energy here is from DFT or beyond. ", "energies": "Final energies are single points by PySCF, in the def2-TZVPD basis with density fitting, in SMD's continuum of water at 25 °C, with SMD18's radii for Br and I and at least 2 Å for each metal. Elements past Kr have def2's scalar-relativistic core potentials, and there is no other relativity, no spin–orbit coupling and no counterpoise correction. The second continuum is C-PCM, with 1.2 times the van der Waals radii (1.32 Å for H, and at least 2.4 Å for metals) and no surface tensions. The values in a vacuum are on the same structures. There most ions with two or more negative charges don't bind their last electrons, which only the basis holds in. CCSD(T) is a composite estimate of its basis limit in a vacuum, with ωB97M-V's solvation energy added: Hartree–Fock in quadruple zeta, MP2's correlation extrapolated from triple and quadruple zeta (both by PySCF), and Psi4's DLPNO-CCSD(T) less its local MP2 in triple zeta, with its normal cut-offs, but for a tight one on pairs and looser ones on triples. The bases are jun-cc-pV(n+d)Z for H, B to F and Al to Cl, cc-pwCVnZ for the d block, and aug-cc-pwCVnZ less its highest diffuse shell for the heavier p block, with core potentials from Cu on. The d block's outer cores and the heavier p block's d shells are correlated, and other cores are frozen. On 14 small reactions of ours, the local approximation was 0.014 eV (0.6% of their mean size) from canonical CCSD(T) on average, and at most 0.04 eV (3%), and bound every complex a little too weakly.", "charges_and_bond_orders": "Charges, Wiberg's bond orders (both in intrinsic atomic orbitals) and frontier levels are ωB97M-V's in SMD. Atoms are numbered by their lines in that point's own structure, and angles are in degrees.", "free_energies": "A free energy adds to each method's energy the zero-point and thermal terms of a rigid rotor and harmonic oscillator, with Grimme's free-rotor entropy for soft modes, at 1 mol/L. Each state is the lowest arrangement that was found for it, with no symmetry number or entropy of conformers, so values are for one bond. Changes of conformer and of hydrogen bonds, the moves of protons away from an intermediate's centre or within the reactants' and products' complexes, and a metal's uptake of water are all taken to be fast.", "barriers_and_rates": "The barrier is the largest rise in free energy along the path, from the separate reactants, their complex, or any intermediate that is reached before that rise's top. B3LYP-D4, with estimated thermal terms, judges which minima off the path are so reached. But where such a minimum seemed deep enough to raise the barrier, and its way in lay within about 30 kJ/mol of that top, ωB97M-V at 25 °C settles it for all methods. Every method's barrier is along the path that is lowest by ωB97M-V, which needn't be its own lowest. Rates are Eyring's, with no tunnelling or recrossing. The continuum is that of pure water at 25 °C at every temperature, which is a rough stand-in for a hot or concentrated bath, and its own entropy is counted in the energy. Bringing molecules together costs a gas's entropy here, so a barrier from the separate reactants probably grows too fast with temperature, by roughly 15 kJ/mol in 100 K, and these rates give no reliable activation energy."}, "known_errors": "These calculations missed their check against measurements, in every method. On 31 measured rates of molecules in water, ωB97M-V's barriers are 13 kJ/mol (17%) off on average, which is over a hundredfold in rate. It orders 49 of 53 clearly different pairs of molecules' rates rightly, but its differences are about as far off as the measured ones are large. Against 19 etch rates of Si, Ge and their compounds, each taken as one site's barrier, it's 27 kJ/mol (30%) off, and orders only 16 of 21 clear pairs rightly, so it doesn't predict selectivities. Its 22 activation energies are 30 kJ/mol (51%) too low on average. No molecule tested an oxidation, fluoride's attack on Si, or any bond of Si or Ge but Si–O, and nothing tested HfO₂, ZrO₂, a low-k film or any III–V compound but AlN. In our own tests, three new searches in place of the one, with an earlier and less thorough way of following them up, moved 102 barriers by 4 kJ/mol (6%) on average, 13 of them by over 10, and by at most 26. Converging and vibrating the structures again in a triple-zeta basis on every atom moved 21 smaller cases' barriers by 1.2 kJ/mol (1.4%) on average, and by at most 4. The forces leave out the grid's response. Adding it, on a finer grid, moved 34 structures' free energies by 0.3 kJ/mol on average (0.4% of a typical barrier), and by at most 3.", "separate_reactants": {"about": "The zero of every level is the cluster alone at 1 mol/L, and the etchant together with its waters at 1 mol/L, each in the continuum.", "cluster": {"centre": "Ge2", "centre's_charge": 1.64, "centre's_neighbours": [{"atoms": "Ge2–Cl5", "group": "Cl, which leaves", "length_ang": 2.171, "bond_order": 0.84, "charge": -0.35, "hydrogen_bonds_accepted": 0}, {"atoms": "Ge2–O1", "group": "OH", "length_ang": 1.762, "bond_order": 0.8, "charge": -0.85, "hydrogen_bonds_accepted": 0, "angle_from_the_leaving_atom": 112}, {"atoms": "Ge2–O3", "group": "OH", "length_ang": 1.767, "bond_order": 0.79, "charge": -0.86, "hydrogen_bonds_accepted": 0, "angle_from_the_leaving_atom": 110}, {"atoms": "Ge2–O4", "group": "OH", "length_ang": 1.772, "bond_order": 0.78, "charge": -0.86, "hydrogen_bonds_accepted": 0, "angle_from_the_leaving_atom": 109}], "highest_filled_eV": -11.541, "lowest_empty_eV": 0.35}, "etchant_with_its_waters": {"molecules": "H₃PO₄ + 3 H₂O", "highest_filled_eV": -11.023, "imaginary_modes_counted_as_real_per_cm": ["14i"]}}, "mechanism": "associative: the centre takes a new group, and the bond breaks afterwards", "lowest_path_found": [{"point": "the reactants' complex", "molecules": "GeH₃O₃Cl + H₃PO₄ + 3 H₂O", "free_energy_at_25_C_kJ_per_mol": {"ωB97M-V": 16.7, "PBE0-D3(BJ)": 9.4, "r²SCAN-D4": 7.3, "LC-ωPBE-D3(BJ)": 17.8, "ωB97M-V in C-PCM": 9.2}, "energy_without_thermal_terms_by_ωB97M-V_kJ_per_mol": -55.5, "centre": "Ge2", "centre's_charge": 1.61, "centre's_neighbours": [{"atoms": "Ge2–Cl5", "group": "Cl, which leaves", "length_ang": 2.155, "bond_order": 0.88, "charge": -0.33, "hydrogen_bonds_accepted": 0}, {"atoms": "Ge2–O1", "group": "OH", "length_ang": 1.766, "bond_order": 0.81, "charge": -0.88, "hydrogen_bonds_accepted": 0, "angle_from_the_leaving_atom": 107}, {"atoms": "Ge2–O3", "group": "OH", "length_ang": 1.783, "bond_order": 0.73, "charge": -0.83, "hydrogen_bonds_accepted": 1, "angle_from_the_leaving_atom": 109}, {"atoms": "Ge2–O4", "group": "OH", "length_ang": 1.765, "bond_order": 0.81, "charge": -0.88, "hydrogen_bonds_accepted": 0, "angle_from_the_leaving_atom": 106}]}, {"point": "saddle 1", "what": "Between the two ends of its descents, Ge2–O10 forms.", "unstable_mode_per_cm": "48i", "that_mode_mostly_changes": ["Ge2–O10"], "free_energy_at_25_C_kJ_per_mol": {"ωB97M-V": 24.5, "PBE0-D3(BJ)": 24.9, "r²SCAN-D4": 20.4, "LC-ωPBE-D3(BJ)": 28.0, "ωB97M-V in C-PCM": 13.6}, "energy_without_thermal_terms_by_ωB97M-V_kJ_per_mol": -42.2, "centre": "Ge2", "centre's_charge": 1.61, "centre's_neighbours": [{"atoms": "Ge2–Cl5", "group": "Cl, which leaves", "length_ang": 2.178, "bond_order": 0.84, "charge": -0.36, "hydrogen_bonds_accepted": 0}, {"atoms": "Ge2–O1", "group": "OH", "length_ang": 1.769, "bond_order": 0.79, "charge": -0.86, "hydrogen_bonds_accepted": 0, "angle_from_the_leaving_atom": 102}, {"atoms": "Ge2–O3", "group": "OH", "length_ang": 1.804, "bond_order": 0.69, "charge": -0.8, "hydrogen_bonds_accepted": 2, "angle_from_the_leaving_atom": 105}, {"atoms": "Ge2–O4", "group": "OH", "length_ang": 1.76, "bond_order": 0.82, "charge": -0.86, "hydrogen_bonds_accepted": 0, "angle_from_the_leaving_atom": 101}, {"atoms": "Ge2–O10", "group": "O(P)", "length_ang": 2.663, "bond_order": 0.1, "charge": -1.04, "hydrogen_bonds_accepted": 0, "angle_from_the_leaving_atom": 173}]}, {"point": "intermediate 1", "what": "an adduct", "molecules": "GeH₆PO₇Cl + 3 H₂O", "free_energy_at_25_C_kJ_per_mol": {"ωB97M-V": 2.8, "PBE0-D3(BJ)": -1.6, "r²SCAN-D4": -8.8, "LC-ωPBE-D3(BJ)": 4.1, "ωB97M-V in C-PCM": -16.7}, "energy_without_thermal_terms_by_ωB97M-V_kJ_per_mol": -61.6, "centre": "Ge2", "centre's_charge": 1.62, "centre's_neighbours": [{"atoms": "Ge2–Cl5", "group": "Cl, which leaves", "length_ang": 2.339, "bond_order": 0.62, "charge": -0.5, "hydrogen_bonds_accepted": 0}, {"atoms": "Ge2–O1", "group": "OH", "length_ang": 1.796, "bond_order": 0.73, "charge": -0.83, "hydrogen_bonds_accepted": 1, "angle_from_the_leaving_atom": 93}, {"atoms": "Ge2–O3", "group": "OH", "length_ang": 1.805, "bond_order": 0.7, "charge": -0.82, "hydrogen_bonds_accepted": 1, "angle_from_the_leaving_atom": 92}, {"atoms": "Ge2–O4", "group": "OH", "length_ang": 1.799, "bond_order": 0.72, "charge": -0.82, "hydrogen_bonds_accepted": 1, "angle_from_the_leaving_atom": 93}, {"atoms": "Ge2–O10", "group": "O(P)", "length_ang": 1.935, "bond_order": 0.46, "charge": -0.95, "hydrogen_bonds_accepted": 0, "angle_from_the_leaving_atom": 179}], "imaginary_modes_counted_as_real_per_cm": ["5i"]}, {"point": "saddle 2", "what": "Between the two ends of its descents, H25 moves from O13 to O4.", "unstable_mode_per_cm": "477i", "that_mode_mostly_changes": ["O4–H25", "O13–H25"], "free_energy_at_25_C_kJ_per_mol": {"ωB97M-V": 26.9, "PBE0-D3(BJ)": 21.0, "r²SCAN-D4": 11.9, "LC-ωPBE-D3(BJ)": 29.1, "ωB97M-V in C-PCM": 26.7}, "energy_without_thermal_terms_by_ωB97M-V_kJ_per_mol": -44.3, "centre": "Ge2", "centre's_charge": 1.64, "centre's_neighbours": [{"atoms": "Ge2–Cl5", "group": "Cl, which leaves", "length_ang": 2.398, "bond_order": 0.56, "charge": -0.51, "hydrogen_bonds_accepted": 1}, {"atoms": "Ge2–O1", "group": "OH", "length_ang": 1.783, "bond_order": 0.78, "charge": -0.85, "hydrogen_bonds_accepted": 0, "angle_from_the_leaving_atom": 91}, {"atoms": "Ge2–O3", "group": "OH", "length_ang": 1.798, "bond_order": 0.73, "charge": -0.82, "hydrogen_bonds_accepted": 1, "angle_from_the_leaving_atom": 90}, {"atoms": "Ge2–O4", "group": "OH", "length_ang": 1.9, "bond_order": 0.53, "charge": -0.77, "hydrogen_bonds_accepted": 1, "angle_from_the_leaving_atom": 177}, {"atoms": "Ge2–O10", "group": "O(P)", "length_ang": 1.821, "bond_order": 0.61, "charge": -0.94, "hydrogen_bonds_accepted": 0, "angle_from_the_leaving_atom": 89}], "other_changing_bonds": [{"atoms": "O4–H25", "length_ang": 1.246, "bond_order": 0.39}, {"atoms": "O13–H25", "length_ang": 1.177, "bond_order": 0.45}]}, {"point": "intermediate 2", "what": "an adduct", "molecules": "GeH₆PO₇Cl + 3 H₂O", "free_energy_at_25_C_kJ_per_mol": {"ωB97M-V": 15.6, "PBE0-D3(BJ)": 15.9, "r²SCAN-D4": 8.9, "LC-ωPBE-D3(BJ)": 19.4, "ωB97M-V in C-PCM": 11.3}, "energy_without_thermal_terms_by_ωB97M-V_kJ_per_mol": -57.3, "centre": "Ge2", "centre's_charge": 1.63, "centre's_neighbours": [{"atoms": "Ge2–Cl5", "group": "Cl, which leaves", "length_ang": 2.342, "bond_order": 0.61, "charge": -0.47, "hydrogen_bonds_accepted": 1}, {"atoms": "Ge2–O1", "group": "OH₂", "length_ang": 1.973, "bond_order": 0.44, "charge": -0.69, "hydrogen_bonds_accepted": 0, "angle_from_the_leaving_atom": 178}, {"atoms": "Ge2–O3", "group": "OH", "length_ang": 1.783, "bond_order": 0.77, "charge": -0.85, "hydrogen_bonds_accepted": 0, "angle_from_the_leaving_atom": 93}, {"atoms": "Ge2–O4", "group": "OH", "length_ang": 1.78, "bond_order": 0.78, "charge": -0.85, "hydrogen_bonds_accepted": 0, "angle_from_the_leaving_atom": 94}, {"atoms": "Ge2–O10", "group": "O(P)", "length_ang": 1.815, "bond_order": 0.62, "charge": -0.94, "hydrogen_bonds_accepted": 0, "angle_from_the_leaving_atom": 91}]}, {"point": "saddle 3", "what": "Between the two ends of its descents, Ge2–Cl5 breaks and H18 moves from O4 to O13.", "unstable_mode_per_cm": "434i", "that_mode_mostly_changes": ["O4–H18", "O13–H18"], "free_energy_at_25_C_kJ_per_mol": {"ωB97M-V": 25.0, "PBE0-D3(BJ)": 18.4, "r²SCAN-D4": 10.2, "LC-ωPBE-D3(BJ)": 24.8, "ωB97M-V in C-PCM": 19.8}, "energy_without_thermal_terms_by_ωB97M-V_kJ_per_mol": -35.1, "centre": "Ge2", "centre's_charge": 1.67, "centre's_neighbours": [{"atoms": "Ge2–Cl5", "group": "Cl, which leaves", "length_ang": 2.496, "bond_order": 0.46, "charge": -0.53, "hydrogen_bonds_accepted": 2}, {"atoms": "Ge2–O1", "group": "OH", "length_ang": 1.78, "bond_order": 0.79, "charge": -0.85, "hydrogen_bonds_accepted": 0, "angle_from_the_leaving_atom": 87}, {"atoms": "Ge2–O3", "group": "OH", "length_ang": 1.781, "bond_order": 0.78, "charge": -0.85, "hydrogen_bonds_accepted": 0, "angle_from_the_leaving_atom": 89}, {"atoms": "Ge2–O4", "group": "OH", "length_ang": 1.881, "bond_order": 0.54, "charge": -0.76, "hydrogen_bonds_accepted": 1, "angle_from_the_leaving_atom": 178}, {"atoms": "Ge2–O10", "group": "O(P)", "length_ang": 1.81, "bond_order": 0.62, "charge": -0.94, "hydrogen_bonds_accepted": 0, "angle_from_the_leaving_atom": 89}], "other_changing_bonds": [{"atoms": "O4–H18", "length_ang": 1.241, "bond_order": 0.39}, {"atoms": "O13–H18", "length_ang": 1.174, "bond_order": 0.45}]}, {"point": "the products' complex", "molecules": "GeH₅PO₇ + Cl⁻ + H₃O⁺ + 2 H₂O", "free_energy_at_25_C_kJ_per_mol": {"ωB97M-V": 16.1, "PBE0-D3(BJ)": 7.0, "r²SCAN-D4": 4.2, "LC-ωPBE-D3(BJ)": 15.3, "ωB97M-V in C-PCM": 14.8}, "energy_without_thermal_terms_by_ωB97M-V_kJ_per_mol": -49.8, "centre": "Ge2", "centre's_charge": 1.82, "centre's_neighbours": [{"atoms": "Ge2–Cl5", "group": "Cl, which leaves", "length_ang": 4.12, "bond_order": 0, "charge": -0.71, "hydrogen_bonds_accepted": 3}, {"atoms": "Ge2–O1", "group": "OH", "length_ang": 1.769, "bond_order": 0.78, "charge": -0.83, "hydrogen_bonds_accepted": 1}, {"atoms": "Ge2–O3", "group": "OH", "length_ang": 1.755, "bond_order": 0.83, "charge": -0.86, "hydrogen_bonds_accepted": 0}, {"atoms": "Ge2–O4", "group": "OH", "length_ang": 1.773, "bond_order": 0.77, "charge": -0.83, "hydrogen_bonds_accepted": 1}, {"atoms": "Ge2–O10", "group": "O(P)", "length_ang": 1.785, "bond_order": 0.67, "charge": -0.94, "hydrogen_bonds_accepted": 0}]}], "barrier": {"at_25_C_kJ_per_mol": {"ωB97M-V": 26.9, "PBE0-D3(BJ)": 24.9, "r²SCAN-D4": 20.7, "LC-ωPBE-D3(BJ)": 29.1, "ωB97M-V in C-PCM": 43.4}, "range_over_the_methods_kJ_per_mol": 22.7, "that_range_as_percent_of_ωB97M-V's_barrier": 84, "by_ωB97M-V_it_runs": "from the separate reactants to saddle 2", "its_parts_by_ωB97M-V_kJ_per_mol": {"energy_in_a_vacuum": -148.8, "the_continuum": 104.5, "zero_point_energy": 7.8, "thermal_enthalpy": -6.7, "minus_T_times_entropy": 70.1}, "the_same_rise_by_the_structures'_B3LYP-D4_kJ_per_mol": 20.5}, "rates": [{"celsius": 25, "barrier_by_ωB97M-V_kJ_per_mol": 26.9, "log10_of_the_rate_per_second_with_1_mol_per_L_of_etchant": {"ωB97M-V": 8.1, "PBE0-D3(BJ)": 8.4, "r²SCAN-D4": 9.2, "LC-ωPBE-D3(BJ)": 7.7, "ωB97M-V in C-PCM": 5.2}, "log10_of_the_dilute_rate_constant_from_the_separate_reactants_by_ωB97M-V_L_per_mol_s": 8.1}, {"celsius": 80, "barrier_by_ωB97M-V_kJ_per_mol": 39.7, "log10_of_the_rate_per_second_with_1_mol_per_L_of_etchant": {"ωB97M-V": 7.0, "PBE0-D3(BJ)": 7.5, "r²SCAN-D4": 8.1, "LC-ωPBE-D3(BJ)": 6.7, "ωB97M-V in C-PCM": 6.2}}, {"celsius": 160, "barrier_by_ωB97M-V_kJ_per_mol": 58.3, "log10_of_the_rate_per_second_with_1_mol_per_L_of_etchant": {"ωB97M-V": 5.9, "PBE0-D3(BJ)": 6.5, "r²SCAN-D4": 7.0, "LC-ωPBE-D3(BJ)": 5.7, "ωB97M-V in C-PCM": 6.0}}], "net_reaction": {"about": "That bond's reaction with the neutral reagent, between separate molecules in the continuum with no explicit water, each at 1 mol/L but for water, which is pure. Against eight measured equilibria, ωB97M-V's net reactions are 28 kJ/mol (109%) too favourable for the four in which HF replaces a borate's OH, and 6 (47%) off on average for the rest.", "smiles": "O=P(O)(O)O + [OH][Ge]([OH])([OH])[Cl] >> Cl + O=P(O)(O)[O][Ge]([OH])([OH])[OH]", "free_energy_at_25_C_kJ_per_mol": {"ωB97M-V": 32.5, "PBE0-D3(BJ)": 37.1, "r²SCAN-D4": 34.8, "LC-ωPBE-D3(BJ)": 30.1, "CCSD(T)": 31.2, "ωB97M-V in C-PCM": 29.5}, "energy_without_thermal_terms_by_ωB97M-V_kJ_per_mol": 26.2}, "other_saddles_or_held_points": {"about": "These are the structures' own B3LYP-D4 energies, with no thermal terms, above the reactants' complex. None is on the paths above.", "list": [{"between": ["the products' complex", "intermediate 1"], "is_a_saddle": true, "energy_kJ_per_mol": 19.0, "changing_bonds_ang": ["Ge–Cl 2.88"]}]}, "starts_in_the_search": 10913, "series": ["Ge(OH)₃ bound to a bridge or a halogen, in which what changes is the group that leaves", "Ge(OH)₃–Cl with each etchant"], "structures_ang": {"the separate cluster": ["O 0.590 1.147 -1.328", "Ge 0.147 0.067 -0.007", "O 0.781 -1.487 -0.559", "O -1.613 0.130 0.190", "Cl 1.104 0.650 1.852", "H 0.267 2.055 -1.202", "H 0.659 -2.202 0.088", "H -1.935 -0.360 0.966"], "the reactants' complex": ["O 1.111 -0.878 2.450", "Ge 0.514 0.768 2.220", "O 1.236 1.397 0.714", "O -1.243 0.938 2.224", "Cl 1.237 1.922 3.890", "O 2.176 -0.433 -0.899", "P 1.154 -1.596 -1.176", "O 0.208 -1.199 -2.340", "O 2.021 -2.716 -1.877", "O 0.457 -2.040 0.070", "O -2.059 -1.059 0.579", "O -1.678 0.353 -1.739", "O -0.511 2.719 -0.848", "H 0.932 -1.404 1.627", "H 0.600 1.946 0.177", "H -1.651 0.218 1.670", "H 1.840 0.286 -0.270", "H -0.569 -0.530 -2.106", "H 2.693 -3.135 -1.311", "H -1.213 -1.547 0.432", "H -2.727 -1.723 0.808", "H -1.307 1.217 -1.445", "H -2.004 -0.084 -0.917", "H -0.101 3.256 -1.546", "H -1.117 3.322 -0.387"], "saddle 1": ["O -0.836 -0.200 2.632", "Ge -0.979 1.261 1.644", "O 0.579 1.655 0.825", "O -2.411 1.531 0.658", "Cl -1.215 2.800 3.166", "O 0.814 0.480 -1.542", "P -0.002 -0.856 -1.306", "O -1.026 -0.994 -2.486", "O 0.969 -2.039 -1.594", "O -0.642 -0.839 0.041", "O 2.683 -0.068 1.628", "O -3.170 0.314 -1.754", "O 3.097 -2.012 -0.203", "H -0.690 -0.942 2.014", "H 0.822 2.595 0.887", "H -2.505 0.975 -0.150", "H 0.804 1.053 -0.725", "H -1.887 -0.503 -2.302", "H 1.847 -2.035 -1.044", "H 1.960 0.536 1.356", "H 2.375 -0.459 2.460", "H -3.473 1.030 -2.336", "H -3.951 -0.247 -1.612", "H 3.866 -1.747 -0.730", "H 2.972 -1.288 0.471"], "intermediate 1": ["O -0.401 0.420 2.365", "Ge 0.815 0.910 1.138", "O 1.849 -0.356 0.372", "O 0.826 2.592 0.501", "Cl 2.438 1.392 2.751", "O 0.589 -1.091 -1.760", "P -0.634 -0.125 -1.563", "O -0.655 0.943 -2.683", "O -1.932 -0.920 -1.774", "O -0.544 0.502 -0.178", "O 0.824 2.935 -2.201", "O -1.280 -2.204 2.127", "O -2.396 -2.806 -0.228", "H -0.054 0.542 3.264", "H 2.752 -0.393 0.725", "H 1.453 3.149 0.992", "H 1.268 -0.962 -1.029", "H -0.027 1.763 -2.537", "H -2.117 -1.742 -1.120", "H 1.725 2.815 -2.539", "H 0.899 2.871 -1.214", "H -0.970 -1.271 2.196", "H -0.491 -2.742 2.291", "H -1.979 -3.623 -0.545", "H -1.960 -2.599 0.649"], "saddle 2": ["O -1.539 -1.443 2.490", "Ge -0.327 -0.771 1.367", "O 1.454 -1.015 1.405", "O -0.443 -2.355 0.323", "Cl -0.071 1.168 2.754", "O 0.897 1.341 -1.172", "P -0.625 0.946 -1.286", "O -0.926 0.093 -2.470", "O -1.389 2.304 -1.346", "O -1.047 0.277 0.063", "O 2.444 -0.804 -1.129", "O -1.286 3.578 0.897", "O 0.323 -2.209 -1.969", "H -1.735 -0.820 3.208", "H 1.881 -0.319 1.931", "H -1.333 -2.743 0.344", "H 1.548 0.575 -1.223", "H -0.197 -1.426 -2.316", "H -1.376 2.844 -0.477", "H 2.290 -0.982 -0.169", "H 3.402 -0.797 -1.272", "H -2.166 3.818 1.231", "H -0.955 2.901 1.522", "H 1.239 -1.841 -1.845", "H -0.062 -2.318 -0.862"], "intermediate 2": ["O -0.675 -1.708 0.899", "Ge -0.505 0.161 1.508", "O 1.076 -0.343 2.160", "O -2.098 -0.078 2.266", "Cl -0.280 2.350 2.312", "O 1.550 0.024 -1.266", "P 0.095 0.550 -1.570", "O -0.685 -0.323 -2.484", "O 0.312 1.974 -2.173", "O -0.624 0.777 -0.195", "O 0.964 3.750 -0.412", "O 1.603 -2.459 -0.307", "O -2.313 -2.009 -1.084", "H 0.169 -2.075 0.515", "H 1.530 0.400 2.589", "H -2.403 0.731 2.709", "H 1.614 -0.922 -0.942", "H -1.832 -1.396 -1.694", "H 0.604 2.689 -1.506", "H 1.925 3.832 -0.299", "H 0.641 3.386 0.436", "H 1.545 -3.179 -0.956", "H 2.361 -2.675 0.261", "H -3.186 -1.610 -0.950", "H -1.388 -1.848 0.183"], "saddle 3": ["O -0.970 -1.569 2.595", "Ge 0.072 -0.992 1.272", "O 1.851 -0.930 1.290", "O 0.052 -2.696 0.475", "Cl 0.037 1.247 2.374", "O 0.966 0.737 -1.618", "P -0.521 0.249 -1.573", "O -0.737 -0.780 -2.629", "O -1.484 1.462 -1.774", "O -0.824 -0.271 -0.125", "O 1.643 2.660 -0.036", "O -1.904 2.874 0.337", "O 0.101 -3.107 -1.902", "H -1.117 -0.872 3.255", "H 2.176 -0.119 1.713", "H 0.539 -3.372 0.972", "H 1.239 1.500 -0.998", "H 0.120 -2.920 -0.744", "H -1.662 2.039 -0.947", "H 1.278 2.384 0.829", "H 2.604 2.698 0.095", "H -1.421 2.404 1.047", "H -2.837 2.844 0.603", "H -0.214 -2.222 -2.294", "H 1.012 -3.247 -2.214"], "the products' complex": ["O 1.032 -0.774 -2.607", "Ge 0.893 -0.952 -0.852", "O -0.073 -2.360 -0.446", "O 2.443 -0.849 0.003", "Cl -1.816 -1.869 2.113", "O -1.506 2.144 -1.382", "P -1.219 1.280 -0.129", "O -1.220 2.074 1.131", "O -2.305 0.136 -0.162", "O 0.183 0.595 -0.317", "O 2.174 0.187 2.572", "O -0.888 1.020 -3.579", "O -0.268 0.595 3.041", "H 1.172 -1.611 -3.083", "H -0.542 -2.274 0.423", "H 2.963 -1.670 -0.033", "H -1.289 1.697 -2.294", "H -0.622 1.264 2.356", "H 2.315 -0.164 1.660", "H -2.252 -0.519 0.592", "H 2.683 1.013 2.615", "H -0.223 0.334 -3.337", "H -1.635 0.531 -3.960", "H -0.750 -0.264 2.840", "H 0.750 0.436 2.836"]}, "run_times": ["search by a learned potential (OrbMol-v2) plus a model of solvation (25 atoms): 662 s on 32 vCPUs (AMD EPYC).", "convergence of saddles, with the descents to their ends, by B3LYP-D4 in C-PCM water, in PySCF, 4 runs (25 atoms): 589 to 851 s each on 16 vCPUs (AMD EPYC).", "relaxation of the lowest candidates by B3LYP-D4 in C-PCM water, in PySCF, 5 runs (25 atoms): 167 to 760 s each on 16 vCPUs (AMD EPYC, Intel Xeon).", "vibrations by B3LYP-D4 in C-PCM water, in PySCF, 8 runs (25 atoms): 483 to 736 s each on 32 vCPUs (AMD EPYC, Intel Xeon).", "def2-TZVPD single points in PySCF, in four functionals in SMD water, and in ωB97M-V also in C-PCM and a vacuum, 9 runs (25 atoms): 571 to 806 s each on 8 vCPUs (AMD EPYC, Intel Xeon).", "search by a learned potential (OrbMol-v2) plus a model of solvation, 3 runs (2 to 8 atoms): 9 to 186 s each on 4 vCPUs (AMD EPYC).", "relaxation of the lowest candidates by B3LYP-D4 in C-PCM water, in PySCF, 5 runs (2 to 17 atoms): 16 to 276 s each on 4 vCPUs (AMD EPYC, Intel Xeon).", "vibrations by B3LYP-D4 in C-PCM water, in PySCF, 3 runs (2 to 8 atoms): 7 to 113 s each on 4 vCPUs (AMD EPYC).", "search by a learned potential (OrbMol-v2) plus a model of solvation, 3 runs (14 to 17 atoms): 131 to 428 s each on 16 vCPUs (AMD EPYC, Intel Xeon).", "vibrations by B3LYP-D4 in C-PCM water, in PySCF, 3 runs (14 to 17 atoms): 212 to 235 s each on 16 vCPUs (AMD EPYC, Intel Xeon).", "def2-TZVPD single points in PySCF, in four functionals in SMD water, and in ωB97M-V also in C-PCM and a vacuum, 6 runs (2 to 17 atoms): 9 to 298 s each on 4 vCPUs (AMD EPYC, Intel Xeon).", "relaxation of the lowest candidates by B3LYP-D4 in C-PCM water, in PySCF (14 atoms): 247 s on 8 vCPUs (Intel Xeon)."]}